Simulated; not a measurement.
{"formula": "CaYAgZn", "space_group": "P4mm", "property": "surface energy and work function", "of": {"face": "(1 0 0)", "termination": "half a plane of AgZn, with CaY at 1.81 Å beneath it as cut"}, "method": {"name": "r²SCAN on a slab", "program": "dft", "known_error": "In our r²SCAN tests, work functions were 0.2 eV too low on average and up to 0.7 (37 faces of 16 crystals), and five elements' mean surface energies within 21% of measurement; compounds' are untested."}, "notes": ["The surface stress is rough: in our test on one face of a metal, it went from 0.8 to 1.9 N/m with the mesh and the thickness.", "The cut leaves half of one plane on each side, and a face that ends in a whole plane can have very different values.", "The cut breaks 7.6 Ca–Ag (3.25 Å), 7.6 Ca–Zn (3.22 Å), 7.6 Y–Ag (3.09 Å), 7.6 Y–Zn (3.04 Å), 3.8 Ag–Ag (3.62 Å), 3.8 Ca–Ca (3.62 Å) and 3.8 Y–Y (3.62 Å) bonds per nm², for the two new faces together.", "The slab is bare and stoichiometric. A learned potential (PET-OMat) chose its cut and starting positions, from which r²SCAN relaxed it. A reconstruction may have been missed, and no other thickness was tried."], "values": {"surface_energy_J_per_m2": 1.1, "work_function_eV": 3.5, "tensile_surface_stress_averaged_over_directions_N_per_m": 0.4, "outer_atoms_move_out_from_slab_middle_A": {"Ag": -0.1, "Zn": -0.06}}, "structure": {"cell": {"a": 3.622, "c": 7.307}, "sites": [["Ca", "1a", 0, 0, 0], ["Y", "1a", 0, 0, 0.4904], ["Ag", "1b", 0.5, 0.5, 0.7266], ["Zn", "1b", 0.5, 0.5, 0.2664]], "relaxed_in": "r²SCAN", "starting_structure": "a calculated one from the Alexandria database", "slab": {"atoms": 32, "thickness_A": 14.5, "surface_cell": {"a": 3.62, "b": 14.61, "gamma": 90.0}}}, "ground_state": {"method": "r²SCAN", "program": "dft", "energy_above_hull_meV_per_atom": 35, "magnetic_order": "none"}, "notes_on_the_results": {"notes": ["Another cut of this face gives 1.09 J/m², as the mean of its two sides."]}, "run_times": {"this_property": ["The learned potential PET-OMat, first guess at the structure, which DFT may not use (4 atoms): 10 s on 4 vCPUs (AMD EPYC).", "The learned potential PET-OMat, screening and relaxations of candidate slabs, 3 runs (at most 112 atoms): from 18 s (1 face) to 1.8 min (14 faces) on 16 vCPUs (AMD EPYC), summing to 2.5 min.", "r²SCAN relaxation in a fixed cell, 4 runs (cell with vacuum, 4 steps): from 13 s (16 atoms, 64 k-points) to 53 s (32 atoms, 30 k-points) on 16 vCPUs, summing to 2.2 min.", "r²SCAN relaxation in a fixed cell (8 atoms, 100 k-points, cell with vacuum, 4 steps): 39 s on 4 vCPUs (Intel Xeon).", "r²SCAN single point, 4 runs (cell with vacuum): from 13 s (16 atoms, 121 k-points) to 97 s (32 atoms, 60 k-points) on 16 vCPUs, summing to 3.1 min.", "r²SCAN single point, 6 runs: from 24 s (4 atoms, 2,025 k-points) to 83 s (4 atoms, 2,288 k-points) on 4 vCPUs (Intel Xeon), summing to 5.0 min.", "Together these used 2.5 vCPU-hours.", "These runs were for 5 cuts of its faces together."]}}